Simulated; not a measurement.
{"formula": "HfTi2Pd9", "space_group": "P4/mmm", "property": "relaxed structure and formation energy", "method": {"name": "r²SCAN", "program": "dft", "known_error": "On alloys and other crystals with few anions or none in our tests, it missed measured formation enthalpies by 0.05 eV per atom and volumes by 1.5% on average. Its competing phases and elements may have used any of our builds. Put on one zero, their energies agreed within 0.13 meV per atom in nine of ten, but about one magnetic run in fifty ended in another state."}, "notes": ["A learned potential took the relaxation's first steps, and DFT finished it. No distortion of lower symmetry was looked for, except any that an order of spins or orbitals brings, so the crystal may be unstable against one.", "The values with spin–orbit coupling rest on a further run, with no atom moved and the spins started along c. All the others leave it out.", "The hull is built from a list of measured and predicted phases of these elements, in the same method. Most of those were relaxed by a learned potential and then loosely by DFT, which in a few left the potential's cell as it was.", "In our tests the cohesive energies of 22 transition metals missed by 0.4 eV per atom on average, and a compound carries its elements' errors in proportion.", "The states at the Fermi level are averaged over about 0.1 eV.", "A label such as Pd1 counts that element's sites, in the structure's order.", "The formation energy is relative to hcp Hf, ω-Ti (lower in r²SCAN than its usual form) and fcc Pd (ferromagnetic in r²SCAN, unlike the real metal; the moments lower that metal by about 10 meV per Pd atom).", "Our list of phases has no other structure of this formula, so none was compared."], "caution": "Some of these results are doubtful; see the notes after them.", "structure": {"cell": {"a": 3.926, "c": 11.755}, "sites": [["Hf", "1a", 0, 0, 0], ["Ti", "2g", 0, 0, 0.3366], ["Pd", "1c", 0.5, 0.5, 0], ["Pd", "2e", 0, 0.5, 0.5], ["Pd", "2h", 0.5, 0.5, 0.3357], ["Pd", "4i", 0, 0.5, 0.1715]], "relaxed_in": "r²SCAN", "before_relaxation": {"source": "a calculated one from the Alexandria database", "space_group": "P4/mmm", "cell": {"a": 3.958, "c": 11.856}, "sites": [["Hf", "1a", 0, 0, 0], ["Ti", "2g", 0, 0, 0.3366], ["Pd", "1c", 0.5, 0.5, 0], ["Pd", "2e", 0, 0.5, 0.5], ["Pd", "2h", 0.5, 0.5, 0.3355], ["Pd", "4i", 0, 0.5, 0.1712]]}}, "values": {"formation_energy_eV_per_atom": -0.72, "energy_above_hull_meV_per_atom": 12, "cohesive_energy_eV_per_atom": 5.11, "band_gap_eV": 0.0, "states_at_fermi_level_per_eV_per_atom": 0.28, "unenhanced_sommerfeld_coefficient_mJ_per_K2_per_mol_of_atoms": 0.66, "density_g_per_cm3": 11.29, "volume_Å3_per_atom": 15.1, "magnetic_order": "ferromagnetic", "kind_of_order_is_decided_in_this_method": false, "net_moment_μB_per_formula_unit": 0.19, "formation_energy_with_spin_orbit_eV_per_atom": -0.719, "band_gap_with_spin_orbit_eV": 0.0, "states_at_fermi_level_with_spin_orbit_per_eV_per_atom": 0.29, "dimensions_of_bonding": 3, "is_polar": false, "nearest_neighbours_Å": {"Pd–Pd": 2.75, "Ti–Pd": 2.75, "Hf–Pd": 2.78}, "neighbours": {"Hf": "12 Pd (4 at 2.78 and 8 at 2.81 Å) [cuboctahedron]", "Ti": "12 Pd (4 at 2.75, 4 at 2.76 and 4 at 2.78 Å) [cuboctahedron]", "Pd1": "4 Hf at 2.78 Å and 8 Pd at 2.81 Å [cuboctahedron]", "Pd2": "4 Ti at 2.75 Å and 8 Pd (4 at 2.75 and 4 at 2.78 Å) [cuboctahedron]", "Pd3": "8 Pd at 2.75 Å and 4 Ti at 2.78 Å [cuboctahedron]", "Pd4": "8 Pd (2 at 2.75, 4 at 2.78 and 2 at 2.81 Å), 2 Ti at 2.76 Å and 2 Hf at 2.81 Å [cuboctahedron]"}, "shortest_distances_of_other_pairs_Å": {"Ti–Ti": 3.84, "Hf–Hf": 3.93, "Hf–Ti": 3.96}, "lowest_mixture_of_other_formulas": [{"formula": "TiPd3", "space_group": "P6_3/mmc", "share_of_atoms": 0.667, "formation_energy_eV_per_atom": -0.658, "structure_is_from": "the Materials Project"}, {"formula": "HfPd3", "space_group": "P6_3/mmc", "share_of_atoms": 0.333, "formation_energy_eV_per_atom": -0.881, "structure_is_from": "the Materials Project"}], "energy_above_that_mixture_meV_per_atom": 12}, "notes_on_the_results": {"notes": ["The magnetic order is undecided, since no order with opposed spins was tried. DFT often gives a metal weak moments that the real one lacks, so this one's may not be real."]}, "run_times": {"relaxation_and_ground_state": ["The learned potential PET-MAD, first guess at the structure, which DFT may not use (12 atoms): 18 s on 4 vCPUs (Intel Xeon).", "r²SCAN single point, 5 runs (12 atoms): from 7 s (50 k-points, spin-polarised) to 13 s (243 k-points, spin-polarised, light settings) on 4 vCPUs (AMD EPYC), summing to 53 s.", "r²SCAN single point (12 atoms, 486 k-points, spin-polarised): 30 s on 16 vCPUs (Intel Xeon).", "r²SCAN relaxation, 2 runs (12 atoms, 196 k-points, spin-polarised, 4 steps): 10 to 17 s each on 16 vCPUs.", "r²SCAN single point with band energies (12 atoms, 486 k-points, bands at 126 k-points, spin-polarised): 34 s on 16 vCPUs (Intel Xeon).", "r²SCAN single point with density of states (12 atoms, 128 k-points, 1,024-point k-mesh for the density of states, spin-polarised): 19 s on 16 vCPUs (Intel Xeon).", "r²SCAN+SOC single point with density of states (12 atoms, 128 k-points, 1,024-point k-mesh for the density of states): 38 s on 16 vCPUs (AMD EPYC).", "Together these used 44 vCPU-minutes."]}}